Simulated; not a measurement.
{"formula": "Pt9Zn2Sn", "space_group": "P4/mmm", "property": "electric field gradients and quadrupole couplings", "method": {"name": "r²SCAN", "program": "dft", "known_error": "These runs use's own PAW data, which differ from the ground state's."}, "notes": ["The gradients are for atoms at rest. Vzz is the tensor's principal value of largest size. A coupling is the size of eQVzz/h, for the isotope's tabulated quadrupole moment Q (Stone, IAEA, INDC(NDS)-0833, 2021). A site's number counts its element's sites in the structure's order.", "Spin–orbit coupling is left out, which can move the gradients at and beside Pt and Sn. In our tests it moved some heavy elements' by next to nothing, and Bi's in Bi₂Se₃ by over half."], "caution": "Some of these results are doubtful; see the notes after them.", "structure": {"cell": {"a": 3.936, "c": 11.837}, "sites": [["Pt", "1a", 0, 0, 0], ["Pt", "2e", 0, 0.5, 0.5], ["Pt", "2g", 0, 0, 0.3374], ["Pt", "4i", 0, 0.5, 0.1754], ["Zn", "2h", 0.5, 0.5, 0.3389], ["Sn", "1c", 0.5, 0.5, 0]], "relaxed_in": "r²SCAN", "starting_structure": "a calculated one from the Alexandria database"}, "values": {"sites": {"Pt1": {"Vzz_1e21_V_per_m2": -15.3, "asymmetry": 0.0, "Vzz_axis": "along c"}, "Pt2": {"Vzz_1e21_V_per_m2": -7.01, "asymmetry": 0.31, "Vzz_axis": "at right angles to c"}, "Pt3": {"Vzz_1e21_V_per_m2": -7.2, "asymmetry": 0.0, "Vzz_axis": "along c"}, "Pt4": {"Vzz_1e21_V_per_m2": -11.6, "asymmetry": 0.18, "Vzz_axis": "at right angles to c"}, "Zn": {"Vzz_1e21_V_per_m2": -0.07, "asymmetry": 0.0, "isotope": "67Zn", "quadrupole_coupling_size_MHz": 0.215, "highest_NQR_line_MHz": 0.064}, "Sn": {"Vzz_1e21_V_per_m2": 2.54, "asymmetry": 0.0}}}, "ground_state": {"method": "r²SCAN", "program": "dft", "energy_above_hull_meV_per_atom": 6, "magnetic_order": "none"}, "notes_on_the_results": {"notes": ["By Löwdin's projections in the DFT code, Pt1's d orbitals hold 9.08 electrons, and dxy + dx²−y² − (dxz + dyz)/2 − dz² is 0.00, with z along the axis of Vzz; Pt3's d orbitals hold 9.02 electrons, and dxy + dx²−y² − (dxz + dyz)/2 − dz² is +0.13, with z along the axis of Vzz; Pt4's d orbitals hold 9.05 electrons, and dxy + dx²−y² − (dxz + dyz)/2 − dz² is +0.08, with z along the axis of Vzz. These counts move charge from anions to cations, so they compare only between sites with like neighbours, and to about 0.03 electron. A positive imbalance makes Vzz more positive, but uneven p orbitals, which aren't counted, often outweigh it.", "The gradient at Pt1, Pt2, Pt3 and Pt4 is what is left of large parts that cancel.", "At Zn and Sn, a coarser mesh of k-points may change the gradient by up to a quarter, or by 0.04 × 10²¹ V/m² where it is small.", "We haven't compared a gradient at Pt1, Pt2, Pt3 and Pt4 with measurement, so the known error doesn't cover it."]}, "run_times": {"this_property": ["r²SCAN single point with electric field gradients (12 atoms, 1,014 k-points): 90 s on 4 vCPUs (Intel Xeon).", "r²SCAN single point with electric field gradients on a coarser k-mesh as a check (12 atoms, 486 k-points): 44 s on 4 vCPUs (Intel Xeon).", "r²SCAN single point (12 atoms, 486 k-points): 38 s on 4 vCPUs (AMD EPYC).", "Together these used 11 vCPU-minutes."]}}